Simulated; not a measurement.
{"formula": "GeO2", "space_group": "P4_2/mnm", "property": "a dopant's or impurity's charge states, levels and formation energy", "of": {"defect": "interstitial F"}, "series": ["Guests between the atoms in GeO2 (P4_2/mnm)", "F between the atoms in different crystals"], "results": {"r²SCAN": {"method": {"name": "r²SCAN supercell at one k-point, searched from several starting structures in PBEsol, corrected for its size, and set against HSE06's band edges, with the energies of the states that are stable or nearly so from a larger supercell of 234 atoms", "program": "VASP 6.6.1 for the supercells and the alignment of the band edges, and our DFT code for the host's permittivities, gap in HSE06 and competing phases, with our own scripts for the search, the relaxations and the size correction", "known_error": "As it's run here, against 10 measured levels of interstitials (all in Si or Ge), this method was 0.08 eV off on average, or 7% of the gap (18% at worst), where guessing mid-gap is 27% off. Any that it didn't find in the gap (2) count as at its edge. That passed our mark. The tests of the method as it's run here weren't blind: the calculation, and our rules for which values count, were refined after results on those cases had been seen, though nothing was fitted to them. Formation energies were checked only for 8 interstitial 3d metals in Si, and were 0.43 eV (16%) from measured ones on average, and mostly too low.", "formation_energies": "They are VASP's, all lowered by 0.21 eV, which is our DFT code's difference from it on single points at a charge of +1, each with its own elements. That is because VASP's PAW files here are lighter. At a charge of −1 the shifted energy still lies about 0.27 eV below our DFT code's."}, "values": {"host_band_gap_in_HSE06_eV": 3.76, "stable_charges": [1, -1], "further_charges_may_be_stable": true, "transition_levels": [{"charges": "+1/-1", "above_valence_band_eV": 2.28, "below_conduction_band_eV": 1.48}], "formation_energy_with_fermi_level_at_valence_band_top_eV": {"+1": 3.17, "0": 5.69, "-1": 7.73}, "formation_energy_with_fermi_level_in_mid_gap_eV": 5.05, "growth_for_these_energies": {"favours_the_defect": "most", "chemical_potentials_from_elements_at_0_K_eV": {"F": -2.36}, "in_equilibrium_with": ["O₂ gas at 1000 K and 1 bar", "solid GeF₄ from the Materials Project"]}, "capture_of_a_carrier": {"charge_before": -1, "captures": "hole", "zero_phonon_line_eV": 2.04, "relaxation_energy_eV": null, "mean_phonon_energy_meV": null, "huang_rhys_factor": null, "classical_barrier_to_nonradiative_capture_eV": null, "emission_peak_if_radiative_eV": null, "emission_width_at_300_K_eV": null}}, "bader_charges": {"method": "Bader's partition of r²SCAN's density in our DFT code, on VASP's structures and spins, in units of e. They are usually much smaller than formal charges.", "by_the_cell's_charge": {"+2": {"guest": -0.76, "nearest_neighbours": [{"element": "Ge", "count": 3, "mean_charge": 2.62, "in_the_perfect_crystal": 2.61}, {"element": "O", "count": 2, "mean_charge": -0.81, "in_the_perfect_crystal": -1.3}]}, "+1": {"guest": -0.76, "nearest_neighbours": [{"element": "Ge", "count": 3, "mean_charge": 2.62, "in_the_perfect_crystal": 2.61}, {"element": "O", "count": 1, "mean_charge": -0.63, "in_the_perfect_crystal": -1.3}]}, "−1": {"guest": -0.82, "nearest_neighbours": [{"element": "Ge", "count": 4, "mean_charge": 2.58, "in_the_perfect_crystal": 2.61}, {"element": "O", "count": 5, "mean_charge": -1.26, "in_the_perfect_crystal": -1.3}]}}}, "second_code": {"method": "Our DFT code repeated the stable states in r²SCAN as single points on VASP's structures and spins, with its own PAW files and its own energies of the elements. It then searched each for a lower electronic state, with the spin free and the atoms held. The structures, the band edges, any change in a larger supercell and any hydrogen-like estimate are taken from the first calculation, so those aren't checked.", "levels_above_valence_band": {"(+1/−1)": {"VASP_eV": 2.28, "dft_eV": 2.41, "difference_as_percent_of_the_gap": 3.5}}, "formation_energy_from_the_elements_in_mid_gap": {"VASP_eV": 2.9, "dft_eV": 2.69, "difference_as_percent": -7.1}, "search_by_charge": {"+2": "It found no state more than 0.05 eV lower.", "+1": "It found no state more than 0.05 eV lower.", "−1": "It found no state more than 0.05 eV lower."}}}, "HSE06": {"method": {"name": "HSE06 supercell at one k-point, with the atoms relaxed from where r²SCAN left them after a search in PBEsol, and corrected for its size, with r²SCAN's changes of energy in a larger supercell of 234 atoms", "program": "Our DFT code, after the semilocal runs in VASP 6.6.1, with our own scripts for the search, the relaxations and the size correction", "known_error": "As it's run here, against 9 measured levels of interstitials (all in Si or Ge), this method was 0.13 eV off on average, or 12% of the gap (28% at worst), where guessing mid-gap is 26% off. Any that it didn't find in the gap (2) count as at its edge. That missed our pass mark, since it lacked over a fifth of the levels. It gave no value for 1 more. The tests of the method as it's run here weren't blind: the calculation, and our rules for which values count, were refined after results on those cases had been seen, though nothing was fitted to them."}, "values": {"host_band_gap_eV": 3.78, "stable_charges": [1, -1], "further_charges_may_be_stable": true, "transition_levels": [{"charges": "+1/-1", "above_valence_band_eV": 2.53, "below_conduction_band_eV": 1.25}]}}, "DD-RSH-CAM": {"method": {"name": "DD-RSH-CAM supercell at one k-point, with the atoms relaxed from where r²SCAN left them after a search in PBEsol, and corrected for its size, with r²SCAN's changes of energy in a larger supercell of 234 atoms", "program": "Our DFT code, after the semilocal runs in VASP 6.6.1, with our own scripts for the search, the relaxations and the size correction", "known_error": "As it's run here, against 9 measured levels of interstitials (all in Si or Ge), this method was 0.23 eV off on average, or 20% of the gap (54% at worst), and mostly too high, where guessing mid-gap is 26% off. Any that it didn't find in the gap (2) count as at its edge. That missed our pass mark, since it lacked over a fifth of the levels. It gave no value for 1 more. The tests of the method as it's run here weren't blind: the calculation, and our rules for which values count, were refined after results on those cases had been seen, though nothing was fitted to them."}, "values": {"host_band_gap_eV": 5.19, "stable_charges": [1, -1], "further_charges_may_be_stable": true, "transition_levels": [{"charges": "+1/-1", "above_valence_band_eV": 3.77, "below_conduction_band_eV": 1.42}]}}}, "agreement": "The functionals r²SCAN, HSE06 and DD-RSH-CAM agree that this defect can turn positive (a donor level) or negative (an acceptor level), and that it is stable at a charge of +1 and −1. A level counts here however deep it is, and needn't dope the crystal. Further charges may be stable in each. The one level that can be compared is (+1/−1): r²SCAN, HSE06 and DD-RSH-CAM put it 61%, 67% and 73% of the way up their gaps, and differ by 12% of the gap. These results aren't independent: the hybrids start from r²SCAN's structures and spins, or from each other's, and try no other charge, and r²SCAN takes HSE06's band edges.", "formation_energy_from_the_elements_in_mid_gap": {"about": "The guest comes from its element at 0 K, and any atom that it replaces returns to its own, so no compound limits their chemical potentials. The Fermi level is in the middle of HSE06's gap, and each method has its own lowest charge there. The elements have r²SCAN's structures and magnetic orders in each method, but for weak moments and moves worth under 0.05 eV, and any change that r²SCAN found in a larger supercell is added in each. Unless it's noted otherwise, the r²SCAN and rev-vdW-DF2 values are VASP's, shifted by our DFT code's difference from it on single points in r²SCAN. The HSE06 value comes from the same code and supercells as its levels, with no dispersion forces. The rev-vdW-DF2 value comes from single points in VASP on r²SCAN's structures and spins, at each charge within 0.5 eV of the lowest in r²SCAN. HSE06's and rev-vdW-DF2's formation energies haven't been checked against measurements. The shift of VASP's values is 0.21 eV downwards.", "r²SCAN": {"program": "VASP, shifted towards our DFT code", "charge": 1, "energy_eV": 2.69}, "HSE06": {"program": "our DFT code", "charge": 1, "energy_eV": 2.74, "by_charge_with_fermi_level_at_valence_band_top_eV": {"+1": 0.86, "−1": 5.92}}, "rev-vdW-DF2": {"program": "VASP, shifted towards our DFT code", "charge": 1, "energy_eV": 2.73}, "agreement": {"on_the_sign": "they agree", "spread_eV": 0.05, "spread_as_percent_of_the_mean_size": 2}}, "explaining_quantities": {"about": "These are for the first supercell, and the charges that came out stable, except those whose energy is only an estimate. Each functional relaxes from the last one's structure, and stops once it's predicted to gain under 8 meV more (16 in r²SCAN, after its first step), so distances may be a few hundredths of an Å off its own minimum, or still the last one's. One k-point can split bonds that should be equal, by as much as 6% for a soft centre in a narrow gap, and so a splitting of that size doesn't show a real distortion. A guest's move off its site may be false too. Orbitals are Kohn–Sham ones at the supercell's one k-point, which misses the band edges, and count from that functional's own valence-band top with no correction for the cell's charge, so they aren't transition levels. The nearest atoms needn't all be bonded.", "host_band_edges_on_r²SCAN's_structure_with_the_mean_potentials_aligned": {"r²SCAN": {"valence_band_top_eV": 0.0, "conduction_band_bottom_eV": 2.48}, "HSE06": {"valence_band_top_eV": -0.94, "conduction_band_bottom_eV": 2.82}}, "host_static_permittivity_in_r²SCAN_principal_values": [10.5, 14.3, 14.3], "r²SCAN": {"moments_and_shares": "within VASP's atomic spheres", "by_charge": {"+2": {"is_settled": false, "nearest_atoms_Å": {"Ge": [2.01, 2.02, 2.1], "O": [2.34, 2.4]}, "largest_move_of_a_host_atom_Å": 2.28, "the_cell's_moment_μB": 1, "moment_on_the_guest_μB": 0.0, "highest_filled_orbital": {"eV": -0.26, "percent_on_the_guest": 0}, "lowest_empty_orbital": {"eV": 0.38, "percent_on_the_guest": 0}}, "+1": {"nearest_atoms_Å": {"Ge": [1.87, 2.02, 2.2], "O": [2.07, 2.33]}, "largest_move_of_a_host_atom_Å": 1.75, "the_cell's_moment_μB": 0, "highest_filled_orbital": {"eV": -0.12, "percent_on_the_guest": 1}, "lowest_empty_orbital": {"eV": 3.46, "percent_on_the_guest": 1}}, "-1": {"nearest_atoms_Å": {"O": [2.13, 2.13, 2.14, 2.15, 2.59, 2.63, 2.65, 2.66], "Ge": [2.2, 2.26, 2.29, 2.29]}, "largest_move_of_a_host_atom_Å": 0.42, "the_cell's_moment_μB": 0, "highest_filled_orbital": {"eV": 0.3, "percent_on_the_guest": 33}, "lowest_empty_orbital": {"eV": 3.5, "percent_on_the_guest": 0}}}}, "HSE06": {"moments_and_shares": "Hirshfeld's and Voronoi's, in our DFT code", "by_charge": {"+2": {"is_settled": false, "nearest_atoms_Å": {"Ge": [2.01, 2.01, 2.14], "O": [2.38, 2.39]}, "largest_move_of_a_host_atom_Å": 2.34, "the_cell's_moment_μB": 1, "moment_on_the_guest_μB": 0.0, "highest_filled_orbital": {"eV": -0.26, "percent_on_the_guest": 0}, "lowest_empty_orbital": {"eV": 1.86, "percent_on_the_guest": 0}}, "+1": {"nearest_atoms_Å": {"Ge": [1.85, 2.04, 2.25], "O": [2.08]}, "largest_move_of_a_host_atom_Å": 1.76, "the_cell's_moment_μB": 0, "highest_filled_orbital": {"eV": -0.05, "percent_on_the_guest": 1}, "lowest_empty_orbital": {"eV": 4.83, "percent_on_the_guest": 1}}, "-1": {"nearest_atoms_Å": {"O": [2.13, 2.13, 2.14, 2.15, 2.59, 2.64, 2.65, 2.67], "Ge": [2.18, 2.25, 2.28, 2.29]}, "largest_move_of_a_host_atom_Å": 0.42, "the_cell's_moment_μB": 0, "highest_filled_orbital": {"eV": 0.13, "percent_on_the_guest": 27}, "lowest_empty_orbital": {"eV": 4.83, "percent_on_the_guest": 0}}}}, "DD-RSH-CAM": {"moments_and_shares": "Hirshfeld's and Voronoi's, in our DFT code", "by_charge": {"+3": {"is_settled": false, "nearest_atoms_Å": {"Ge": [1.99, 1.99, 2.16], "O": [2.33, 2.41]}, "largest_move_of_a_host_atom_Å": 2.34, "the_cell's_moment_μB": 0, "highest_filled_orbital": {"eV": -0.31, "percent_on_the_guest": 0}, "lowest_empty_orbital": {"eV": 4.23, "percent_on_the_guest": 0}}, "+2": {"is_settled": false, "nearest_atoms_Å": {"Ge": [2.0, 2.0, 2.16], "O": [2.37, 2.38]}, "largest_move_of_a_host_atom_Å": 2.35, "the_cell's_moment_μB": 1, "moment_on_the_guest_μB": 0.0, "highest_filled_orbital": {"eV": -0.26, "percent_on_the_guest": 0}, "lowest_empty_orbital": {"eV": 3.94, "percent_on_the_guest": 0}}, "+1": {"nearest_atoms_Å": {"Ge": [1.82, 2.04, 2.29], "O": [2.07]}, "largest_move_of_a_host_atom_Å": 1.76, "the_cell's_moment_μB": 0, "highest_filled_orbital": {"eV": 0.02, "percent_on_the_guest": 1}, "lowest_empty_orbital": {"eV": 6.37, "percent_on_the_guest": 1}}, "-1": {"nearest_atoms_Å": {"O": [2.11, 2.11, 2.12, 2.14, 2.59], "Ge": [2.17, 2.25, 2.29, 2.3]}, "largest_move_of_a_host_atom_Å": 0.4, "the_cell's_moment_μB": 0, "highest_filled_orbital": {"eV": 0.2, "percent_on_the_guest": 27}, "lowest_empty_orbital": {"eV": 6.36, "percent_on_the_guest": 0}}}}}, "structure": {"host": {"relaxed_in": "r²SCAN", "relaxed_by": "our DFT code", "cell": {"a": 4.412, "c": 2.87}, "sites": [["Ge", "2a", 0, 0, 0], ["O", "4f", 0.3061, 0.3061, 0]], "starting_structure": "a measured one from the Crystallography Open Database"}, "defect_in_r²SCAN": {"supercell_vectors_Å": [[0.0, 8.823, -5.74], [8.823, 0.0, -5.74], [-8.823, 0.0, -5.74]], "the_16_nearest_atoms_from_the_guest_by_charge_Å": {"+2, not settled": [["Ge", 0.94, 0.94, -1.52], ["Ge", 0.94, 0.94, 1.52], ["Ge", -1.53, -1.44, 0.0], ["O", -1.76, 1.54, 0.0], ["O", 1.68, 1.71, 0.0], ["O", 2.14, -0.48, 1.42], ["O", 2.14, -0.48, -1.42], ["O", -0.55, -2.14, 1.41], ["O", -0.55, -2.14, -1.41], ["O", -2.3, -0.46, -1.4], ["O", -2.3, -0.46, 1.41], ["O", -0.34, 2.34, -1.49], ["O", -0.34, 2.34, 1.49], ["O", -0.05, 0.06, -2.84], ["O", -0.05, 0.06, 2.84], ["O", 1.66, -2.67, 0.0]], "+1": [["Ge", 0.68, 1.06, 1.39], ["Ge", 0.63, 1.03, -1.62], ["O", -1.83, 0.05, -0.98], ["Ge", -1.65, -1.44, -0.02], ["O", 1.43, 1.84, -0.13], ["O", 1.94, -0.35, 1.32], ["O", 1.91, -0.36, -1.57], ["O", -0.74, -2.11, 1.36], ["O", -0.78, 2.26, 1.28], ["O", -0.82, -2.11, -1.57], ["O", -0.25, 0.13, 2.74], ["O", -2.48, -0.4, 1.36], ["O", -0.75, 2.31, -1.56], ["O", 1.41, -2.55, -0.13], ["O", -0.29, 0.11, -3.0], ["Ge", 2.78, -1.23, -0.13]], "-1": [["O", -1.09, 1.67, -0.75], ["O", -1.61, -1.12, 0.83], ["O", 1.16, -1.63, -0.75], ["O", 1.66, 1.11, 0.81], ["Ge", -2.1, 0.01, -0.65], ["Ge", 0.03, -2.14, 0.72], ["Ge", 2.19, 0.01, -0.66], ["Ge", 0.03, 2.18, 0.72], ["O", -1.26, -0.83, -2.1], ["O", 1.33, 0.86, -2.1], ["O", -0.81, 1.31, 2.16], ["O", 0.88, -1.28, 2.16], ["Ge", 0.08, -2.23, -2.13], ["Ge", 0.0, 2.26, -2.14], ["Ge", -2.21, -0.02, 2.2], ["Ge", 2.28, 0.05, 2.2]]}}}, "notes": {"on all the methods": ["Charges from +3 to −1 were calculated, in a supercell of 96 atoms whose images lie 10.5 Å apart. There, at one mean-value k-point, away from Γ, VASP relaxed 76 defect structures with PBEsol, and then, with r²SCAN, the best at each charge that the defect held. A relaxation stops, often at its first step in the second functional, once it is predicted to gain under 4 meV more in the first or 8 meV in the second (16 after its first step), and that gain is counted. One that runs out of steps may have up to 50 meV left. The size correction (after Kumagai and Oba) uses a static permittivity of 10.5 to 14.3 by axis. Of the structures in PBEsol, 48 began from random places, at charges of +2, +1, 0 and −1, and seven of these came to no usable end. Where PBEsol left other forms near the best there, the lowest few were relaxed in r²SCAN too. Last, seven in PBEsol began from the best structure of a nearby charge. That stage found no clearly lower state that is counted. Since the first supercell's size can decide between close structures, three more of them, at a charge of −1, were relaxed in r²SCAN in a larger one too. No clearly lower state came of that.", "Only its likeliest places and some random ones were calculated, so a lower one may have been missed.", "A guest that takes a host atom's site, and leaves that atom between the others, can count as this defect too, but the search often misses such forms. The values aren't compared with those of the two as separate defects, which may cost less.", "Only the nearest neighbours are listed, so longer bonds may be left out.", "Every value leaves out spin–orbit coupling, which in r²SCAN hardly changes the host's gap.", "The host was relaxed with its symmetry kept. On a coarser k-mesh that both codes took, VASP's gap with the supercell's PAW files differs from our DFT code's in HSE06 by −0.042 eV (−1.1%), and in DD-RSH-CAM by −0.134 eV (−2.6%). The conduction-band bottom is set by our DFT code's gap, so depths below it from VASP's cells would change by as much against VASP's own.", "DD-RSH-CAM's share of exact exchange comes from the electronic permittivity in r²SCAN, and wasn't made self-consistent. Fitted to the screening in the random-phase approximation on r²SCAN's bands, its inverse range is 1.53 Å⁻¹.", "The search can still miss a lower structure. In 91 settled defects of a random sample, twelve further random starting structures at each charge that they held lowered the least energy at some Fermi level by over 0.1 eV in 11, in r²SCAN's first supercell. The median of those falls was 0.4 eV (17% of the gap), and the largest 1.9 eV. Counting unstable charges too, 27 of 424 states fell by over 0.1 eV. This record's values include no such further random structures.", "To scale any error here, 0.1 eV is 2.7% of this crystal's gap in HSE06. The tests and other runs of ours that the methods' notes cite mostly used earlier builds of the programs."], "on r²SCAN": ["Aligned by the mean electrostatic potential, HSE06's valence-band top lies 0.94 eV below r²SCAN's, and its conduction-band bottom 0.34 eV above r²SCAN's, whose gap is 2.48 eV with the supercell's settings. Unless it is said below, a deep level stays put while those edges move, so its depth changes by that edge's shift.", "With r²SCAN, VASP also relaxed the states that are stable or nearly so in a larger supercell, of 234 atoms whose images lie 13.5 Å apart, and corrected them likewise. That changed their energies by −0.10 eV at +2, −0.08 eV at +1, −0.03 eV at 0 and −0.03 eV at −1. The results include those changes, while the structures and the relaxation that follows a capture are the first cell's. Any other charge takes the change of the nearest one that was repeated. Counting from the valence-band top, the first cell alone gave (+2/+1) at 0.37 eV; (+1/−1) at 2.25 eV. Not all of that is settled.", "The level (+1/−1) takes more than one electron at once (negative U), and there the charge 0 lies 0.24 eV higher.", "At a charge of −1, it has 5 O at 2.13 to 2.59 Å and 4 Ge at 2.20 to 2.29 Å. At a charge of +1, it has 3 Ge at 1.87 to 2.20 Å and 1 O at 2.07 Å, and one O atom has moved 1.8 Å away from it, and two O have formed a bond of 1.44 Å. At a charge of +2, with one unpaired electron and 45% of the atoms' spin on one O, it has 3 Ge at 2.01 to 2.10 Å and 2 O at 2.34 to 2.40 Å, and one O atom has moved 2.3 Å away from it, and two O have formed a bond of 1.38 Å.", "From its element at 0 K, whatever else that would form, it costs 2.36 eV less.", "At a charge of −1 the defect can capture a hole from the valence-band top, which frees 2.04 eV. The atoms then move, by 4.1 amu^½ Å in mass-weighted distance. Any error in HSE06's gap passes into these energies. This capture is at the level (0/−1), 2.04 eV above the valence-band top and 1.72 eV below the conduction-band bottom. That isn't among the levels above, since the state at a charge of 0 misses being stable by 0.24 eV where it comes nearest. In that state, with one unpaired electron and 92% of the atoms' spin on one F and two O, it has 6 O at 1.92 to 2.28 Å and 2 Ge at 2.19 to 2.27 Å. With the atoms held, the captured hole's level lies near its band as the supercell's own run has that, which needn't be at the edge from which these energies count. So it may be mixed with that band's states, which would weaken the forces, and the relaxation energy, the phonons' energy, the Huang–Rhys factor, the barrier and any emission aren't settled. In our tests of an earlier version of this method in GaN, emission peaks were 0.15 to 0.9 eV too low, or 4 to 26% of its gap.", "At a charge of +2 the last hole lies on the host, is repelled by the defect, and is bound by less than the valence-band top moves from r²SCAN to HSE06, so that charge isn't counted. Whether a charge more positive than +1 is stable isn't known, since that turns on an energy that this method can't give.", "These numbers aren't settled, and are only for information. With the Fermi level at the valence-band top, the formation energy came out at 4.63 eV at a charge of +3 and 2.79 eV at +2. Counted from the valence-band top, the runs put the level (+2/+1) at 0.38 eV.", "F₂ and O₂ are taken as no richer than at 1000 K and 1 bar, and all else is at 0 K.", "HSE06 often makes so wide a gap too narrow, by a few tenths of an eV or, in the widest, by over 2 eV, so levels may lie further from one edge or both than is given, and one just inside the true gap may be missed. The edges' error also passes into the formation energies of charged states, and of those with a shallow or localised carrier.", "The chemical potentials rest on energies at 0 K in r²SCAN, by our DFT code, of the elements, the host and any competing phases, each relaxed within its symmetry and searched for lower magnetic states in small cells. Those phases were picked from lists of known and predicted crystals by earlier calculations and learned potentials' estimates, so one may have been missed. Unmeasured cells that seem to be only the host with a little of the guest weren't counted.", "The potentials depend on a compound that is made of molecules, and is counted as a solid at 0 K. If it's a gas in a real growth, the defect's cost could differ by an eV or more.", "Between the charges +2 and +1 this F's Bader charge changes by only 0.01 e, so the carriers that make that difference probably lie mostly on the host's atoms.", "Between the charges +1 and −1 this F's Bader charge changes by only 0.06 e, so the carriers that make that difference probably lie mostly on the host's atoms.", "At a charge of +2 and +1 it has in effect taken one O's site in the first supercell, so the atom without a site is the host's."], "on HSE06": ["Our DFT code then relaxed the perfect cell and five of the defect's structures in HSE06, on the same lattice. The perfect cell's atoms moved by up to 0.01 Å, which gained 0.04 eV, and the defect's structures were given the same moves beforehand. The valence-band top and the gap of 3.78 eV are HSE06's by our DFT code for the crystal's own cell, whose atoms were relaxed likewise, but on a k-mesh and with its symmetry kept. That widened the gap by 0.02 eV.", "A charge of +2 isn't counted, since in r²SCAN the last carrier at +2 lies on the host, and is repelled by the defect.", "At each structure's end our DFT code searched for a lower electronic state, with the net spin free. The atoms were held in that search, so it can miss a state that is lower only once they have moved. At a charge of +3 the state that counts is that search's, with opposed moments and no net spin, and lies 0.49 eV below the state with no net spin from which the search began, which is part of its gain on relaxing.", "With r²SCAN, VASP also relaxed the states that are stable or nearly so in a larger supercell, of 234 atoms whose images lie 13.5 Å apart, and corrected them likewise. That changed their energies by −0.10 eV at +2, −0.08 eV at +1, −0.03 eV at 0 and −0.03 eV at −1. HSE06 wasn't run in that cell, and its energies at those charges are given the same changes. Any other charge takes the change of the nearest one that was repeated.", "As the Fermi level rises through the gap, the defect's charge seems to go from +2 to +1, then −1. (+2/+1) isn't settled, and came out 0.23 eV above the valence-band top and 3.55 eV below the conduction-band bottom. (+1/−1) lies 2.53 eV above the valence-band top and 1.25 eV below the conduction-band bottom. It takes more than one electron at once (negative U), and there the charge 0 lies 0.61 eV higher.", "Counting from the valence-band top, the study from r²SCAN's energies, in HSE06's gap of 3.76 eV on r²SCAN's structure, has (+2/+1) at 0.38 eV; (+1/−1) at 2.28 eV. Not all of that study's levels are settled.", "At a charge of −1, it has 5 O at 2.13 to 2.59 Å and 4 Ge at 2.18 to 2.29 Å. At a charge of +1, it has 3 Ge at 1.85 to 2.25 Å and 1 O at 2.08 Å, and one O atom has moved 1.8 Å away from it, and two O have formed a bond of 1.40 Å. At a charge of +2, with one unpaired electron and 53% of the atoms' spin on one O, it has 3 Ge at 2.01 to 2.14 Å and 2 O at 2.39 Å, and one O atom has moved 2.3 Å away from it, and two O have formed a bond of 1.31 Å.", "The defect's own relaxation in HSE06 gained 0.99 eV at +3, 0.12 eV at +2, 0.08 eV at +1, 0.02 eV at 0 and 0.02 eV at −1.", "That near the valence-band top, and at so high a charge, (+2/+1) may not lie in the gap at all, given the error of the correction for the cell's size.", "HSE06 often makes so wide a gap too narrow, by a few tenths of an eV or, in the widest, by over 2 eV, so levels may lie further from one edge or both than is given, and one just inside the true gap may be missed.", "The search can miss holes that are trapped on separate anions, and the hybrid was given a further start for them only where its notes say so, on one choice of atoms. So a state with several holes may lie lower than any here, by some tenths of an eV or more, which would move or add levels on the valence band's side.", "At a charge of +2 and +1 it has in effect taken one O's site in the first supercell, so the atom without a site is the host's."], "on DD-RSH-CAM": ["Our DFT code then relaxed the perfect cell and five of the defect's structures in DD-RSH-CAM, on the same lattice. The perfect cell's atoms moved by up to 0.01 Å, which gained 0.12 eV, and the defect's structures were given the same moves beforehand. The valence-band top and the gap of 5.19 eV are DD-RSH-CAM's by our DFT code for the crystal's own cell, whose atoms were relaxed likewise, but on a k-mesh and with its symmetry kept. That widened the gap by 0.04 eV. DD-RSH-CAM's share of exact exchange falls from 100% at short range to 25% at long range, which is the inverse of the crystal's electronic permittivity, and is half way between at 0.3 Å.", "A charge of +3 or +2 isn't counted, since in r²SCAN the last carrier at +2 lies on the host, and is repelled by the defect.", "At each structure's end our DFT code searched for a lower electronic state, with the net spin free. The atoms were held in that search, so it can miss a state that is lower only once they have moved. At a charge of +3 the state that counts is that search's, with opposed moments and no net spin, and lies 1.30 eV below the state with no net spin from which the search began, which is part of its gain on relaxing.", "With r²SCAN, VASP also relaxed the states that are stable or nearly so in a larger supercell, of 234 atoms whose images lie 13.5 Å apart, and corrected them likewise. That changed their energies by −0.10 eV at +2, −0.08 eV at +1, −0.03 eV at 0 and −0.03 eV at −1. DD-RSH-CAM wasn't run in that cell, and its energies at those charges are given the same changes. Any other charge takes the change of the nearest one that was repeated.", "As the Fermi level rises through the gap, the defect's charge seems to go from +3 to +2, then +1, then −1. (+3/+2) isn't settled, and came out 0.83 eV above the valence-band top and 4.37 eV below the conduction-band bottom. (+2/+1) isn't settled, and came out 1.20 eV above the valence-band top and 3.99 eV below the conduction-band bottom. (+1/−1) lies 3.77 eV above the valence-band top and 1.42 eV below the conduction-band bottom. It takes more than one electron at once (negative U), and there the charge 0 lies 0.65 eV higher.", "Counting from the valence-band top, the study from r²SCAN's energies, in HSE06's gap of 3.8 eV, has (+2/+1) at 0.38 eV; (+1/−1) at 2.28 eV. That puts (+2/+1) 3.37 eV and (+1/−1) 1.48 eV below HSE06's conduction-band bottom. Not all of that study's levels are settled.", "At a charge of −1, it has 4 O at 2.11 to 2.14 Å and 4 Ge at 2.17 to 2.30 Å. At a charge of +1, it has 2 Ge at 1.82 to 2.04 Å and 1 O at 2.07 Å, and one O atom has moved 1.8 Å away from it, and two O have formed a bond of 1.38 Å. At a charge of +2, with one unpaired electron and 62% of the atoms' spin on one O, it has 3 Ge at 2.00 to 2.16 Å and 2 O at 2.38 Å, and one O atom has moved 2.3 Å away from it, and two O have formed a bond of 1.29 Å. At a charge of +3, it has 3 Ge at 1.99 to 2.16 Å and 2 O at 2.33 to 2.41 Å, and one O atom has moved 2.3 Å away from it, and two O have formed a bond of 1.37 Å.", "The defect's own relaxation in DD-RSH-CAM gained 2.40 eV at +3, 0.26 eV at +2, 0.17 eV at +1, 0.08 eV at 0 and 0.04 eV at −1.", "In our tests on oxides of Zn, Cd or main-group metals, DD-RSH-CAM's gap was usually wider than the measured one, in nine of them by 0.7 eV on average. So this gap may be too wide, and levels may lie nearer one edge or both than is given.", "The search can miss holes that are trapped on separate anions, and the hybrid was given a further start for them only where its notes say so, on one choice of atoms. So a state with several holes may lie lower than any here, by some tenths of an eV or more, which would move or add levels on the valence band's side.", "At a charge of +3, +2 and +1 it has in effect taken one O's site in the first supercell, so the atom without a site is the host's."]}, "run_times": ["HSE06 single point, with a search for lower states, in our DFT code (96 atoms): 311 s on 8 vCPUs (AMD EPYC).", "HSE06 relaxation, with a search for lower states, in our DFT code, 6 runs (96 to 97 atoms): 208 to 1,624 s each on 8 vCPUs (AMD EPYC, Intel Xeon).", "HSE06 band edges of the host in our DFT code (6 atoms): 5 s on 16 vCPUs (AMD EPYC).", "HSE06 relaxation of the host's own cell in our DFT code (6 atoms): 18 s on 8 vCPUs (AMD EPYC).", "HSE06 band edges of the host in our DFT code (6 atoms): 11 s on 8 vCPUs (AMD EPYC).", "DD-RSH-CAM single point, with a search for lower states, in our DFT code (96 atoms): 430 s on 8 vCPUs (AMD EPYC).", "DD-RSH-CAM relaxation, with a search for lower states, in our DFT code, 6 runs (96 to 97 atoms): 293 to 4,255 s each on 8 vCPUs (AMD EPYC, Intel Xeon).", "DD-RSH-CAM band edges of the host in our DFT code (6 atoms): 8 s on 16 vCPUs (AMD EPYC).", "DD-RSH-CAM relaxation of the host's own cell in our DFT code (6 atoms): 23 s on 8 vCPUs (AMD EPYC).", "DD-RSH-CAM band edges of the host in our DFT code (6 atoms): 26 s on 8 vCPUs (AMD EPYC).", "HSE06 single point of a reference in our DFT code (2 atoms): 5 s on 8 vCPUs (AMD EPYC).", "r²SCAN single point, with a search for lower states, in our DFT code, 4 runs (96 to 97 atoms): 64 to 157 s each on 8 vCPUs (AMD EPYC, Intel Xeon).", "r²SCAN single point of a reference in our DFT code (2 atoms): 5 s on 8 vCPUs (AMD EPYC).", "G₀W₀ of the host in our DFT code (6 atoms): 12 s on 16 vCPUs (Intel Xeon).", "G₀W₀ of a doped supercell in our DFT code (97 atoms): 240 s on 16 vCPUs (Intel Xeon)."]}